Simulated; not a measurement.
{"material": "amorphous SiO₂/largely crystalline HfO₂ with an oxide layer of 75% Nb and 25% Be", "family": "dipole layers between amorphous silica and largely crystalline hafnia", "design": {"dopant": "Nb", "codopant": "Be", "share": 25}, "added_cations_1e14_per_cm2": {"Be": 1.81, "Nb": 5.44}, "method": "Learned potentials made this structure. NEP89 quenched the two films, and PET-MAD relaxed them, and then, with every mass set to 25 u, melted the middle of the stack at 5000 K, held it at 3200 K for 4.5 ps, cooled it to 1400 K in 9 ps and then to 100 K, and relaxed it. r²SCAN at 500 eV (PAW, Γ point, dipole correction) then relaxed it for up to 12 steps, towards 0.12 eV/Å. Atoms tagged 0 stayed where the potentials put them, and those tagged 2 moved as one body. The undoped stacks' and crystalline oxides' values were calculated beforehand in the DFT code, with the same PAW files. A threshold shift is the vacuum step of a blank, which is the same stack with a layer of HfO₂, less this stack's.", "check_against_measurements": "This method missed its check: for six elements, differences between mean shifts were 0.32 V off, where 0.25 was allowed and predicting no change gives 0.44. That supports a large change's direction, and not its size. The other quantities are unchecked. No measured shift was compared for Be. No measured shift was compared for Nb.", "limits": "There is no silicon channel, gate metal or fixed charge, and the layer was put at the interface by hand. The potentials have no explicit long-range electrostatics. PET-MAD's energies favour large dipoles more than r²SCAN's do, so it probably exaggerates differences between layers. The slab's free faces can set its gap. The melt's height is fixed by an assumed volume for each oxide, which the added thickness mostly repeats.", "note": "This is one small glass. Its step scatters from glass to glass by 0.6 to 1.2 V, depending on the layer, so only the mean of many is a prediction. A state's shares are as the DFT code divides it among the atoms, and another division would give other shares.", "zero_of_the_shifts": "The blank only adds HfO₂ to HfO₂, which should shift nothing, yet its vacuum step lies 0.26 ± 0.05 V from that of the stack with no layer, for an unknown cause. So the zero of these shifts is unsure by about that much, and those from the blank were mostly more negative than the measured ones. This layer's mean shift is negative from the blank and positive from the stack with no layer, so the calculation doesn't show which way it moves a threshold.", "threshold_shift_of_all_cells_V": {"mean": -0.161, "standard_error": 0.064, "cells": 128, "mean_from_the_stack_with_no_layer": 0.104}, "r2SCAN": {"vacuum_step_hafnia_less_silica_eV": -1.527, "slab_gap_eV": 3.503, "highest_filled_state_shares": {"O": 0.95, "Si": 0.0, "Hf": 0.04, "Nb": 0.0, "Be": 0.0}, "lowest_empty_state_shares": {"O": 0.32, "Si": 0.0, "Hf": 0.02, "Nb": 0.65, "Be": 0.0}, "threshold_shift_V": 0.437, "largest_force_left_eV_per_angstrom": 0.07, "dopants": {"Be": {"effective_coordination_number": 2.94, "oxygen_bond_angstrom": 1.561, "share_of_its_oxygens_on_Si": 0.2, "share_of_its_oxygens_on_Hf": 0.4}, "Nb": {"effective_coordination_number": 4.73, "oxygen_bond_angstrom": 1.928, "share_of_its_oxygens_on_Si": 0.09, "share_of_its_oxygens_on_Hf": 0.65}}, "Si_O_Si_bridges": 46, "oxygens_on_one_Si": 4, "O_O_bonds": 0}, "structure_from_the_learned_potentials": {"cell_angstrom": [10.5, 10.5, 30.0], "elements": "O O O Si O O Si Si O O O O O O Si O O Si Si O O O Si O O Si Si Si Si O O O Si Si O O O O O O O O O Si O Si O O O O O O Si Si Si O Si O Si O Si O O Si O Si Si O O O O O O O Hf Hf O O O Hf O O O Hf O Hf Hf O O O O Hf O Hf O O Hf O Hf O Hf O O Hf O Hf O O O O O O Hf O O O O Hf Hf Hf O O O O O Hf O Hf O O O Hf Hf Hf O O Hf O Hf O O O O O O O O O O O Nb O O O Nb Nb Nb O Nb O O O O Nb Be O Be O O", "tags": "0101010001001100011110011111000000101000011100110011001110000000111100112121111221111222211111112111122221221222211122112221111212112112212211211111111111111111111111111", "positions_angstrom": [[1.491, 1.993, 9.09], [2.242, 4.351, 10.517], [9.067, 2.102, 5.585], [4.822, 8.6, 12.202], [9.126, 8.83, 7.742], [1.943, 5.983, 12.879], [10.117, 4.784, 8.466], [3.852, 3.66, 6.754], [1.049, 8.034, 7.809], [4.927, 8.276, 10.613], [8.272, 7.332, 5.742], [5.706, 0.946, 8.312], [7.47, 2.172, 9.954], [0.201, 10.197, 9.122], [5.2, 6.271, 7.368], [8.322, 10.027, 5.547], [3.523, 3.583, 8.314], [0.717, 0.9, 10.036], [2.037, 4.554, 12.153], [0.506, 3.99, 12.361], [8.534, 8.787, 11.935], [2.605, 4.09, 5.841], [10.39, 8.672, 8.745], [5.809, 3.359, 12.399], [9.591, 6.275, 12.134], [8.495, 2.136, 11.204], [7.448, 9.975, 11.691], [9.761, 4.684, 11.62], [1.323, 4.971, 6.216], [8.034, 4.657, 5.938], [4.728, 7.453, 6.362], [4.507, 6.543, 8.816], [7.152, 0.854, 9.063], [3.943, 8.838, 6.658], [2.421, 8.036, 10.32], [4.949, 4.838, 6.664], [10.014, 4.797, 10.04], [9.481, 3.463, 7.762], [6.614, 1.457, 5.866], [8.233, 0.871, 7.844], [0.058, 4.29, 5.476], [7.258, 10.09, 10.066], [1.735, 3.064, 16.685], [3.837, 7.888, 9.481], [1.112, 4.947, 7.844], [1.286, 8.006, 6.196], [9.994, 1.687, 10.745], [3.876, 2.39, 10.58], [4.82, 10.1, 6.231], [6.773, 6.34, 7.629], [8.538, 3.645, 11.833], [10.013, 7.759, 10.004], [9.26, 3.594, 6.145], [5.319, 1.043, 6.721], [2.737, 3.066, 9.61], [7.683, 8.391, 19.699], [4.382, 2.748, 12.095], [9.29, 6.03, 7.827], [9.034, 8.709, 6.118], [0.013, 8.662, 5.468], [8.076, 6.075, 6.745], [2.578, 8.879, 5.808], [1.52, 6.485, 5.719], [8.101, 0.973, 6.221], [7.727, 2.962, 14.457], [2.021, 9.066, 11.54], [9.772, 7.835, 11.585], [0.68, 8.394, 12.249], [3.565, 8.89, 8.237], [4.25, 2.17, 6.325], [3.316, 9.185, 12.501], [7.994, 0.934, 12.191], [6.919, 5.313, 23.825], [2.267, 3.795, 20.485], [4.207, 5.55, 23.925], [3.813, 8.233, 20.111], [0.645, 1.701, 18.498], [7.81, 1.844, 18.936], [10.112, 3.567, 19.902], [4.323, 1.647, 23.965], [8.231, 0.198, 23.967], [1.655, 0.101, 11.116], [7.753, 3.888, 20.883], [9.586, 8.815, 20.336], [7.56, 8.823, 17.218], [6.988, 7.24, 23.139], [1.425, 3.506, 22.356], [5.285, 7.263, 24.358], [0.004, 3.43, 23.944], [10.32, 7.025, 20.061], [7.627, 5.563, 19.011], [2.865, 6.785, 17.033], [9.756, 5.191, 14.718], [0.46, 6.596, 14.202], [8.469, 1.178, 21.61], [10.227, 9.989, 16.459], [9.581, 9.021, 23.76], [2.764, 6.739, 20.974], [3.882, 4.95, 20.095], [2.924, 8.426, 18.348], [1.138, 3.796, 18.394], [8.047, 7.998, 24.532], [8.334, 6.123, 21.994], [9.197, 5.05, 23.519], [5.714, 1.897, 22.532], [9.77, 1.5, 19.979], [2.737, 2.057, 22.883], [4.917, 5.337, 22.11], [5.787, 0.569, 17.525], [2.353, 4.963, 23.362], [3.002, 10.439, 24.124], [8.506, 8.954, 22.05], [6.409, 3.819, 22.377], [1.931, 1.024, 14.695], [3.321, 9.478, 21.689], [7.138, 3.77, 16.977], [10.28, 6.71, 24.005], [4.196, 8.877, 23.594], [6.64, 7.249, 18.418], [0.933, 1.223, 16.522], [4.654, 3.598, 24.439], [5.515, 10.458, 24.085], [8.042, 3.237, 23.423], [5.309, 3.541, 20.48], [0.11, 5.116, 21.968], [8.969, 3.956, 15.991], [4.894, 4.172, 18.18], [9.408, 1.742, 23.302], [6.166, 5.017, 14.531], [0.229, 0.292, 23.912], [5.347, 8.995, 18.732], [6.795, 3.572, 19.09], [6.851, 0.057, 22.459], [9.219, 5.335, 20.265], [4.708, 10.273, 15.202], [2.9, 7.29, 23.82], [1.71, 0.161, 22.391], [6.329, 0.181, 20.441], [1.316, 6.768, 22.613], [5.821, 8.711, 22.192], [0.406, 1.839, 21.819], [2.91, 0.377, 17.062], [0.858, 8.737, 22.728], [0.502, 10.246, 20.653], [9.058, 10.29, 19.025], [7.073, 7.932, 14.803], [9.692, 8.095, 14.483], [4.61, 2.71, 15.534], [2.523, 5.389, 18.434], [4.997, 6.646, 19.547], [7.073, 10.362, 18.834], [4.927, 7.325, 13.181], [4.282, 1.325, 12.913], [9.692, 2.107, 15.745], [5.319, 4.275, 16.341], [4.388, 9.813, 17.1], [3.741, 1.245, 14.678], [3.184, 3.626, 12.818], [8.74, 9.202, 15.673], [3.944, 5.508, 15.858], [6.231, 6.229, 16.755], [6.069, 9.612, 12.44], [1.386, 6.971, 15.868], [5.665, 6.902, 14.912], [8.432, 1.658, 14.812], [10.021, 4.617, 17.58], [6.647, 3.712, 13.644], [8.081, 0.167, 14.829], [4.383, 8.01, 16.19]]}, "structure_after_r2SCAN": {"cell_angstrom": [10.5, 10.5, 30.0], "elements": "O O O Si O O Si Si O O O O O O Si O O Si Si O O O Si O O Si Si Si Si O O O Si Si O O O O O O O O O Si O Si O O O O O O Si Si Si O Si O Si O Si O O Si O Si Si O O O O O O O Hf Hf O O O Hf O O O Hf O Hf Hf O O O O Hf O Hf O O Hf O Hf O Hf O O Hf O Hf O O O O O O Hf O O O O Hf Hf Hf O O O O O Hf O Hf O O O Hf Hf Hf O O Hf O Hf O O O O O O O O O O O Nb O O O Nb Nb Nb O Nb O O O O Nb Be O Be O O", "tags": "0101010001001100011110011111000000101000011100110011001110000000111100112121111221111222211111112111122221221222211122112221111212112112212211211111111111111111111111111", "positions_angstrom": [[1.491, 1.993, 9.09], [2.273, 4.324, 10.504], [9.067, 2.102, 5.585], [4.841, 8.5, 12.229], [9.126, 8.83, 7.742], [2.005, 5.924, 12.873], [10.117, 4.784, 8.466], [3.852, 3.66, 6.754], [1.049, 8.034, 7.809], [4.926, 8.228, 10.628], [8.272, 7.332, 5.742], [5.706, 0.946, 8.312], [7.509, 2.147, 9.971], [0.202, 10.19, 9.14], [5.2, 6.271, 7.368], [8.322, 10.027, 5.547], [3.523, 3.583, 8.314], [0.752, 0.881, 10.051], [2.093, 4.503, 12.135], [0.552, 3.958, 12.362], [8.531, 8.707, 11.922], [2.605, 4.09, 5.841], [10.39, 8.672, 8.745], [5.85, 3.081, 12.364], [9.637, 6.216, 12.135], [8.525, 2.078, 11.228], [7.455, 9.902, 11.678], [9.79, 4.628, 11.619], [1.323, 4.971, 6.216], [8.034, 4.657, 5.938], [4.728, 7.453, 6.362], [4.507, 6.543, 8.816], [7.152, 0.854, 9.063], [3.943, 8.838, 6.658], [2.425, 8.024, 10.314], [4.949, 4.838, 6.664], [10.017, 4.745, 10.04], [9.481, 3.463, 7.762], [6.614, 1.457, 5.866], [8.233, 0.871, 7.844], [0.058, 4.29, 5.476], [7.241, 10.071, 10.057], [1.728, 2.658, 16.654], [3.838, 7.882, 9.482], [1.112, 4.947, 7.844], [1.286, 8.006, 6.196], [10.035, 1.658, 10.782], [3.863, 2.306, 10.556], [4.82, 10.1, 6.231], [6.773, 6.34, 7.629], [8.571, 3.587, 11.872], [10.025, 7.74, 10.0], [9.26, 3.594, 6.145], [5.319, 1.043, 6.721], [2.749, 3.035, 9.601], [7.796, 7.852, 19.642], [4.371, 2.593, 12.087], [9.29, 6.03, 7.827], [9.034, 8.709, 6.118], [0.013, 8.662, 5.468], [8.076, 6.075, 6.745], [2.578, 8.879, 5.808], [1.52, 6.485, 5.719], [8.101, 0.973, 6.221], [7.781, 2.674, 14.428], [2.044, 9.038, 11.55], [9.806, 7.79, 11.593], [0.693, 8.389, 12.235], [3.565, 8.89, 8.237], [4.25, 2.17, 6.325], [3.332, 9.082, 12.54], [8.031, 0.849, 12.187], [6.98, 4.754, 23.811], [2.335, 3.283, 20.463], [4.268, 4.992, 23.911], [3.9, 7.734, 20.104], [0.714, 1.227, 18.484], [7.868, 1.338, 18.913], [10.172, 3.054, 19.901], [4.385, 1.089, 23.951], [8.292, -0.36, 23.953], [1.714, 0.082, 11.114], [7.808, 3.348, 20.857], [9.664, 8.293, 20.336], [7.575, 8.446, 17.198], [7.05, 6.682, 23.125], [1.486, 2.948, 22.342], [5.346, 6.704, 24.344], [0.066, 2.872, 23.93], [10.416, 6.497, 20.146], [7.658, 5.068, 19.018], [2.921, 6.353, 17.039], [9.786, 4.917, 14.768], [0.474, 6.326, 14.223], [8.539, 0.622, 21.595], [10.18, 9.646, 16.46], [9.642, 8.462, 23.746], [2.864, 6.221, 20.966], [3.94, 4.45, 20.075], [2.981, 7.964, 18.366], [1.193, 3.33, 18.402], [8.109, 7.44, 24.518], [8.395, 5.564, 21.98], [9.258, 4.491, 23.505], [5.775, 1.338, 22.518], [9.842, 0.988, 19.966], [2.799, 1.498, 22.869], [4.978, 4.779, 22.096], [5.812, 0.143, 17.555], [2.414, 4.404, 23.348], [3.063, 9.881, 24.11], [8.567, 8.395, 22.036], [6.47, 3.26, 22.363], [1.976, 0.601, 14.699], [3.392, 8.95, 21.682], [7.215, 3.338, 16.96], [10.341, 6.151, 23.991], [4.258, 8.318, 23.58], [6.689, 6.766, 18.403], [0.957, 0.809, 16.496], [4.715, 3.039, 24.425], [5.576, 9.899, 24.071], [8.103, 2.679, 23.409], [5.361, 3.011, 20.437], [0.163, 4.551, 21.96], [9.048, 3.595, 15.996], [4.963, 3.735, 18.136], [9.47, 1.183, 23.288], [6.179, 4.696, 14.45], [0.29, -0.266, 23.898], [5.413, 8.508, 18.705], [6.846, 3.078, 19.066], [6.912, -0.501, 22.445], [9.271, 4.817, 20.245], [4.728, 9.888, 15.186], [2.961, 6.732, 23.806], [1.772, -0.398, 22.377], [6.407, -0.386, 20.436], [1.378, 6.209, 22.599], [5.883, 8.153, 22.178], [0.465, 1.293, 21.803], [2.944, -0.055, 17.089], [0.92, 8.178, 22.714], [0.59, 9.712, 20.627], [9.131, 9.786, 19.025], [7.128, 7.554, 14.799], [9.741, 7.834, 14.458], [4.63, 2.343, 15.51], [2.583, 4.919, 18.414], [5.065, 6.147, 19.522], [7.15, 9.875, 18.814], [4.982, 7.193, 13.172], [4.195, 1.162, 12.875], [9.743, 1.753, 15.69], [5.413, 3.89, 16.313], [4.43, 9.399, 17.099], [3.779, 0.87, 14.65], [3.233, 3.557, 12.785], [8.707, 8.888, 15.638], [4.024, 5.123, 15.849], [6.33, 5.811, 16.697], [6.088, 9.524, 12.45], [1.439, 6.615, 15.887], [5.687, 6.553, 14.857], [8.464, 1.351, 14.769], [10.06, 4.204, 17.637], [6.718, 3.434, 13.587], [8.071, -0.133, 14.799], [4.451, 7.6, 16.192]]}, "run_times": ["melt and quench of 2 cells with the learned potential PET-MAD, 64 runs (169 atoms): 3,645 to 6,798 s each on 4 vCPUs (AMD EPYC).", "r²SCAN relaxation, 128 runs (169 atoms): 113 to 1,267 s each on 16 vCPUs (AMD EPYC, Intel Xeon).", "HSE06 single point, 4 runs (169 atoms): 490 to 841 s each on 16 vCPUs (AMD EPYC, Intel Xeon)."]}